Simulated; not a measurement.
{"material": "amorphous SiO₂/largely crystalline HfO₂ with an oxide layer of 50% Al and 50% Ti, at 3.6×10¹⁴ cations/cm²", "family": "thinner and thicker dipole layers between amorphous silica and largely crystalline hafnia", "design": {"dopant": "Al", "codopant": "Ti", "share": 50, "cations": 4}, "added_cations_1e14_per_cm2": {"Al": 1.81, "Ti": 1.81}, "method": "Learned potentials made this structure. NEP89 quenched the two films, and PET-MAD relaxed them, and then, with every mass set to 25 u, melted the middle of the stack at 5000 K, held it at 3200 K for 4.5 ps, cooled it to 1400 K in 9 ps and then to 100 K, and relaxed it. r²SCAN at 500 eV (PAW, Γ point, dipole correction) then relaxed it for up to 12 steps, towards 0.12 eV/Å. Atoms tagged 0 stayed where the potentials put them, and those tagged 2 moved as one body. The undoped stacks' and crystalline oxides' values were calculated beforehand in the DFT code, with the same PAW files. A threshold shift is the vacuum step of a blank, which is the same stack with a layer of HfO₂, less this stack's. The blank's layer has as many cations as this one. What HSE06 adds to the blank is taken from a blank with eight. No cell was tested for whether bonds still join the silica to the hafnia.", "check_against_measurements": "At this dose the method failed its check. With La, Al and Y, mean shifts from the blank were 0.165 V off, where predicting no shift gives 0.166, though the three came out in the measured order. From the stack with no layer, which wasn't the check's zero, they were 0.05 V off. The measured values were interpolated or scaled from other doses, and the other elements and quantities are unchecked at this one. Measured with Al alone, in other stacks: +40 mV for each 10¹⁴/cm² (Suarez-Segovia et al., IEEE Electron Device Letters), and +0.12 V for 0.56 nm of its oxide (Zheng et al., IEEE Transactions on Electron Devices, 2022). Measured with Ti alone, in other stacks: about +0.25 V for 1 nm of its oxide (Maeng et al., Applied Physics Letters 96, 082905, 2010).", "limits": "There is no silicon channel, gate metal or fixed charge, and the layer was put at the interface by hand. The potentials have no explicit long-range electrostatics. PET-MAD's energies favour large dipoles more than r²SCAN's do, so it probably exaggerates differences between layers. The slab's free faces can set its gap. The melt's height is fixed by an assumed volume for each oxide, which the added thickness mostly repeats.", "note": "This is one small glass. Its step scatters from glass to glass by 0.6 to 1.2 V, depending on the layer, so only the mean of many is a prediction. A state's shares are as the DFT code divides it among the atoms, and another division would give other shares.", "zero_of_the_shifts": "The blank only adds HfO₂ to HfO₂, which should shift nothing, yet its vacuum step lies 0.21 ± 0.05 V from that of the stack with no layer, for an unknown cause. So the zero of these shifts is unsure by about that much, and those from the blank were mostly more negative than the measured ones.", "threshold_shift_of_all_cells_V": {"mean": 0.027, "standard_error": 0.071, "cells": 127, "mean_from_the_stack_with_no_layer": 0.244}, "r2SCAN": {"vacuum_step_hafnia_less_silica_eV": -0.726, "slab_gap_eV": 3.077, "highest_filled_state_shares": {"Si": 0.0, "O": 0.96, "Hf": 0.04, "Al": 0.0, "Ti": 0.0}, "lowest_empty_state_shares": {"Si": 0.02, "O": 0.24, "Hf": 0.04, "Al": 0.0, "Ti": 0.7}, "threshold_shift_V": -0.506, "largest_force_left_eV_per_angstrom": 0.038, "dopants": {"Al": {"effective_coordination_number": 4.25, "oxygen_bond_angstrom": 1.789, "share_of_its_oxygens_on_Si": 0.43, "share_of_its_oxygens_on_Hf": 0.57}, "Ti": {"effective_coordination_number": 3.9, "oxygen_bond_angstrom": 1.81, "share_of_its_oxygens_on_Si": 0.62, "share_of_its_oxygens_on_Hf": 0.5}}, "Si_O_Si_bridges": 43, "oxygens_on_one_Si": 10, "O_O_bonds": 0}, "structure_from_the_learned_potentials": {"cell_angstrom": [10.5, 10.5, 28.0], "elements": "Si Si O O Si O Si O Si Si O O O O O O Si O O Si O O Si O O O O O Si O O O O Si O O Si Si O O Si O Si Si O O Si Si O O O O O O Si O O O O O O O Si O O Si O Si Si O O Si O O O Hf Hf O Hf Hf O Hf Hf O O O O O O Hf O O O O O O O O O Hf Hf O O O Hf Hf O O O Hf O O O O Hf O Hf O O Hf Hf O Hf Hf Hf Hf O O O O O Hf O Hf O O O O O Hf O O O Hf O Al O O O Ti O O Al O Ti", "tags": "10101111000111100010000110110000000110011110001110101001110001100001000111221222111212212211122122212112111212222121112212112121112222112121112211111111111", "positions_angstrom": [[0.724, 2.855, 12.162], [3.743, 7.962, 6.446], [0.44, 6.248, 13.0], [6.683, 7.696, 8.341], [9.73, 5.3, 12.55], [1.232, 7.726, 9.835], [6.572, 9.395, 12.133], [2.704, 5.605, 9.466], [7.82, 4.75, 7.499], [2.595, 2.684, 7.776], [5.491, 1.182, 6.612], [2.29, 3.27, 12.076], [6.581, 5.298, 13.246], [5.332, 1.375, 16.334], [6.207, 9.723, 10.565], [7.615, 5.301, 9.018], [2.109, 6.927, 8.756], [10.08, 1.79, 8.612], [6.154, 6.492, 10.79], [6.416, 6.373, 9.226], [4.412, 10.348, 8.574], [3.906, 3.559, 8.095], [4.159, 0.345, 7.038], [6.706, 7.892, 12.699], [2.315, 8.354, 13.189], [9.396, 4.462, 7.336], [5.13, 9.846, 12.875], [4.544, 1.138, 11.004], [6.806, 7.455, 6.729], [1.114, 6.364, 7.624], [6.284, 1.548, 9.109], [2.072, 2.208, 9.212], [2.573, 7.153, 5.594], [4.028, 4.717, 9.216], [5.128, 5.672, 8.563], [0.419, 1.636, 11.148], [10.474, 8.75, 9.701], [6.64, 1.864, 7.543], [7.368, 5.939, 6.474], [4.627, 1.413, 13.877], [1.813, 9.826, 13.587], [10.325, 4.113, 11.632], [9.404, 9.241, 12.727], [9.496, 8.738, 6.801], [3.752, 9.564, 6.146], [1.523, 3.654, 7.102], [4.18, 0.664, 12.485], [0.747, 1.31, 9.618], [4.394, 4.085, 10.671], [0.493, 5.216, 5.406], [9.132, 4.586, 13.897], [6.892, 3.44, 7.266], [0.237, 10.024, 13.302], [9.544, 8.254, 8.362], [1.056, 6.641, 6.032], [8.572, 6.134, 11.802], [9.728, 8.761, 11.162], [0.727, 10.187, 9.466], [3.296, 7.754, 8.01], [2.926, 1.389, 6.885], [8.011, 1.134, 7.146], [7.992, 10.116, 12.494], [3.582, 4.243, 12.067], [10.473, 7.84, 5.849], [5.292, 7.533, 6.114], [9.605, 1.288, 7.118], [10.063, 10.273, 6.736], [5.37, 0.401, 9.783], [0.107, 3.94, 6.398], [7.954, 8.522, 6.259], [10.096, 2.412, 6.01], [7.001, 6.376, 12.164], [0.322, 2.372, 18.835], [3.028, 2.894, 15.668], [1.903, 4.188, 20.777], [8.622, 0.687, 22.159], [4.849, 10.254, 15.218], [4.621, 7.692, 20.583], [3.376, 0.689, 22.168], [6.036, 2.438, 21.058], [3.015, 7.528, 17.895], [2.054, 9.514, 17.138], [1.669, 2.391, 17.038], [9.873, 4.191, 20.573], [8.111, 3.817, 17.799], [9.872, 0.69, 20.576], [4.672, 2.442, 22.535], [5.775, 9.518, 18.984], [4.621, 0.692, 20.581], [0.789, 5.939, 21.058], [10.308, 5.822, 16.811], [7.786, 5.982, 15.658], [0.57, 9.391, 18.88], [9.87, 7.69, 20.573], [1.902, 7.691, 20.778], [6.572, 9.497, 15.147], [9.92, 2.441, 22.533], [7.48, 9.44, 22.582], [7.479, 5.935, 22.587], [7.845, 8.031, 15.562], [6.036, 9.439, 21.06], [1.805, 4.238, 17.726], [0.651, 0.512, 16.828], [2.229, 2.439, 22.594], [9.958, 7.555, 18.292], [9.93, 0.587, 18.424], [5.953, 4.079, 15.932], [2.23, 9.44, 22.593], [6.179, 7.4, 16.896], [3.374, 7.689, 22.17], [7.151, 0.689, 20.767], [4.622, 4.196, 20.583], [1.901, 0.689, 20.78], [4.203, 9.567, 17.016], [0.789, 2.438, 21.062], [5.948, 2.252, 18.734], [6.982, 5.564, 17.523], [5.644, 5.964, 18.931], [9.921, 9.435, 22.533], [8.625, 7.685, 22.159], [10.066, 4.41, 18.251], [7.478, 2.436, 22.582], [4.763, 0.698, 18.455], [4.91, 7.782, 18.388], [0.788, 9.438, 21.061], [1.809, 6.125, 16.962], [7.152, 4.189, 20.768], [2.526, 6.042, 15.125], [7.931, 2.823, 15.071], [2.837, 0.981, 18.066], [7.148, 7.687, 20.775], [3.374, 4.189, 22.169], [9.92, 5.936, 22.53], [8.624, 4.186, 22.158], [0.876, 8.015, 16.697], [8.222, 0.86, 17.588], [4.671, 5.94, 22.545], [8.766, 8.656, 17.152], [2.228, 5.94, 22.589], [7.134, 2.319, 16.958], [10.374, 3.124, 16.371], [8.532, 6.141, 18.613], [4.673, 9.441, 22.539], [6.034, 5.936, 21.066], [3.194, 5.794, 12.258], [9.681, 3.104, 14.777], [2.618, 0.341, 12.593], [0.724, 6.055, 19.012], [9.046, 8.233, 13.942], [2.13, 6.591, 13.457], [2.535, 10.024, 15.083], [4.425, 3.858, 13.401], [7.399, 4.59, 14.624], [0.307, 2.436, 13.655], [4.606, 3.053, 14.976]]}, "structure_after_r2SCAN": {"cell_angstrom": [10.5, 10.5, 28.0], "elements": "Si Si O O Si O Si O Si Si O O O O O O Si O O Si O O Si O O O O O Si O O O O Si O O Si Si O O Si O Si Si O O Si Si O O O O O O Si O O O O O O O Si O O Si O Si Si O O Si O O O Hf Hf O Hf Hf O Hf Hf O O O O O O Hf O O O O O O O O O Hf Hf O O O Hf Hf O O O Hf O O O O Hf O Hf O O Hf Hf O Hf Hf Hf Hf O O O O O Hf O Hf O O O O O Hf O O O Hf O Al O O O Ti O O Al O Ti", "tags": "10101111000111100010000110110000000110011110001110101001110001100001000111221222111212212211122122212112111212222121112212112121112222112121112211111111111", "positions_angstrom": [[0.643, 3.046, 12.11], [3.743, 7.962, 6.446], [0.404, 6.48, 12.879], [6.683, 7.696, 8.341], [9.683, 5.521, 12.486], [1.227, 7.75, 9.821], [6.5, 9.541, 12.136], [2.689, 5.59, 9.442], [7.82, 4.75, 7.499], [2.595, 2.684, 7.776], [5.491, 1.182, 6.612], [2.208, 3.479, 12.028], [6.524, 5.44, 13.179], [5.276, 1.713, 16.218], [6.133, 9.76, 10.562], [7.615, 5.301, 9.018], [2.109, 6.927, 8.756], [10.08, 1.79, 8.612], [6.109, 6.604, 10.763], [6.416, 6.373, 9.226], [4.412, 10.348, 8.574], [3.906, 3.559, 8.095], [4.159, 0.345, 7.038], [6.609, 8.041, 12.714], [2.264, 8.617, 13.062], [9.396, 4.462, 7.336], [5.067, 10.057, 12.856], [4.518, 1.259, 10.926], [6.806, 7.455, 6.729], [1.114, 6.364, 7.624], [6.284, 1.548, 9.109], [2.072, 2.208, 9.212], [2.573, 7.153, 5.594], [4.028, 4.717, 9.216], [5.128, 5.672, 8.563], [0.359, 1.798, 11.123], [10.478, 8.786, 9.692], [6.64, 1.864, 7.543], [7.368, 5.939, 6.474], [4.563, 1.685, 13.767], [1.748, 10.078, 13.48], [10.24, 4.301, 11.578], [9.357, 9.419, 12.654], [9.496, 8.738, 6.801], [3.752, 9.564, 6.146], [1.523, 3.654, 7.102], [4.127, 0.872, 12.417], [0.738, 1.348, 9.638], [4.384, 4.146, 10.688], [0.493, 5.216, 5.406], [9.096, 4.867, 13.861], [6.892, 3.44, 7.266], [0.167, 10.252, 13.203], [9.544, 8.254, 8.362], [1.056, 6.641, 6.032], [8.511, 6.348, 11.752], [9.694, 8.861, 11.125], [0.745, 10.226, 9.502], [3.296, 7.754, 8.01], [2.926, 1.389, 6.885], [8.011, 1.134, 7.146], [7.934, 10.27, 12.408], [3.501, 4.447, 12.019], [10.473, 7.84, 5.849], [5.292, 7.533, 6.114], [9.605, 1.288, 7.118], [10.063, 10.273, 6.736], [5.337, 0.438, 9.773], [0.107, 3.94, 6.398], [7.954, 8.522, 6.259], [10.096, 2.412, 6.01], [6.944, 6.546, 12.137], [0.248, 2.799, 18.726], [2.961, 3.207, 15.556], [1.798, 4.633, 20.649], [8.518, 1.132, 22.031], [4.808, 10.565, 15.139], [4.516, 8.137, 20.456], [3.271, 1.134, 22.041], [5.932, 2.883, 20.931], [2.938, 7.912, 17.76], [1.955, 9.918, 17.013], [1.597, 2.812, 16.946], [9.769, 4.636, 20.445], [8.036, 4.197, 17.708], [9.768, 1.135, 20.449], [4.567, 2.887, 22.407], [5.69, 9.944, 18.856], [4.517, 1.138, 20.453], [0.685, 6.384, 20.931], [10.221, 6.215, 16.687], [7.676, 6.304, 15.567], [0.478, 9.822, 18.76], [9.766, 8.135, 20.446], [1.797, 8.136, 20.651], [6.546, 9.856, 15.038], [9.815, 2.886, 22.405], [7.375, 9.885, 22.455], [7.374, 6.38, 22.46], [7.766, 8.357, 15.481], [5.932, 9.884, 20.933], [1.755, 4.657, 17.606], [0.571, 0.934, 16.705], [2.124, 2.884, 22.466], [9.866, 7.97, 18.194], [9.859, 1.012, 18.308], [5.876, 4.39, 15.868], [2.126, 9.885, 22.466], [6.101, 7.784, 16.784], [3.27, 8.134, 22.043], [7.047, 1.134, 20.639], [4.517, 4.641, 20.455], [1.797, 1.134, 20.653], [4.11, 9.948, 16.926], [0.684, 2.884, 20.934], [5.832, 2.678, 18.617], [6.89, 5.934, 17.44], [5.548, 6.392, 18.818], [9.816, 9.88, 22.405], [8.521, 8.13, 22.032], [9.972, 4.821, 18.132], [7.374, 2.882, 22.454], [4.664, 1.108, 18.347], [4.82, 8.199, 18.267], [0.683, 9.883, 20.934], [1.719, 6.524, 16.839], [7.047, 4.634, 20.641], [2.473, 6.369, 15.008], [7.862, 3.11, 15.009], [2.748, 1.384, 17.949], [7.044, 8.132, 20.647], [3.27, 4.634, 22.042], [9.816, 6.381, 22.402], [8.52, 4.631, 22.03], [0.786, 8.414, 16.608], [8.126, 1.23, 17.524], [4.567, 6.385, 22.417], [8.682, 9.049, 17.036], [2.124, 6.385, 22.462], [7.048, 2.686, 16.902], [10.298, 3.518, 16.286], [8.442, 6.54, 18.494], [4.569, 9.886, 22.412], [5.93, 6.382, 20.938], [3.141, 6.012, 12.126], [9.606, 3.369, 14.708], [2.557, 0.588, 12.486], [0.642, 6.488, 18.883], [9.003, 8.441, 13.883], [2.094, 6.85, 13.325], [2.451, 10.316, 14.966], [4.34, 4.143, 13.363], [7.349, 4.864, 14.587], [0.226, 2.657, 13.61], [4.56, 3.326, 14.912]]}, "run_times": ["melt and quench of 2 cells with the learned potential PET-MAD, 64 runs (155 atoms): 1,878 to 4,129 s each on 4 vCPUs (AMD EPYC, Intel Xeon).", "r²SCAN relaxation, 128 runs (155 atoms): 105 to 705 s each on 16 vCPUs (AMD EPYC, Intel Xeon).", "HSE06 single point, 4 runs (155 atoms): 358 to 824 s each on 16 vCPUs (AMD EPYC, Intel Xeon)."]}